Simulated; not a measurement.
{"formula": "Y2CoIrB2N2", "space_group": "P-4m2", "property": "electric field gradients and quadrupole couplings", "method": {"name": "r²SCAN", "program": "dft", "known_error": "These runs use the DFT code's usual PAW data, as the ground state did."}, "notes": ["The gradients are for atoms at rest. Vzz is the tensor's principal value of largest size. A coupling is the size of eQVzz/h, for the isotope's tabulated quadrupole moment Q (Stone, IAEA, INDC(NDS)-0833, 2021).", "Spin–orbit coupling is left out, which can move the gradients at and beside Ir. In our tests it moved some heavy elements' by next to nothing, and Bi's in Bi₂Se₃ by over half.", "The gradients are those of the magnetic state, whose order, uneven filling of the orbitals or slight distortion can give a site a gradient or an asymmetry that the structure's symmetry forbids. Where it makes a site's atoms differ, the largest is given. An NQR line leaves out the hyperfine field of that order, which would split it."], "caution": "Some of these results are doubtful; see the notes after them.", "structure": {"cell": {"a": 3.566, "c": 7.551}, "sites": [["Y", "2g", 0, 0.5, 0.3367], ["Co", "1a", 0, 0, 0], ["Ir", "1b", 0.5, 0.5, 0], ["B", "2g", 0, 0.5, 0.8441], ["N", "2g", 0, 0.5, 0.6445]], "relaxed_in": "r²SCAN", "starting_structure": "a calculated one from the Open Quantum Materials Database"}, "values": {"sites": {"Y": {"Vzz_1e21_V_per_m2": -7.02, "asymmetry": 0.11}, "Co": {"Vzz_1e21_V_per_m2": 5.36, "asymmetry": 0.0, "isotope": "59Co", "quadrupole_coupling_size_MHz": 54.5, "highest_NQR_line_MHz": 11.7}, "Ir": {"Vzz_1e21_V_per_m2": 27.3, "asymmetry": 0.0, "Vzz_axis": "along c", "isotope": "191Ir", "quadrupole_coupling_size_MHz": 538, "highest_NQR_line_MHz": 269}, "B": {"Vzz_1e21_V_per_m2": -0.83, "asymmetry": 0.56, "isotope": "11B", "quadrupole_coupling_size_MHz": 0.815, "highest_NQR_line_MHz": 0.428}, "N": {"Vzz_1e21_V_per_m2": 0.32, "asymmetry": 0.36, "isotope": "14N", "quadrupole_coupling_size_MHz": 0.16, "highest_NQR_line_MHz": 0.134}}}, "ground_state": {"method": "r²SCAN", "program": "dft", "energy_above_hull_meV_per_atom": 0, "magnetic_order": "ferromagnetic", "kind_of_order_is_decided_in_this_method": false}, "notes_on_the_results": {"notes": ["By Löwdin's projections in the DFT code, Ir's d orbitals hold 7.86 electrons, and dxy + dx²−y² − (dxz + dyz)/2 − dz² is −0.12, with z along the axis of Vzz. These counts move charge from anions to cations, so they compare only between sites with like neighbours, and to about 0.03 electron. A positive imbalance makes Vzz more positive, but uneven p orbitals, which aren't counted, often outweigh it.", "The gradient at Ir is less sure than the known error says.", "At Y, Co, B and N, a coarser mesh of k-points may change the gradient by up to a quarter, or by 0.04 × 10²¹ V/m² where it is small.", "The remaining notes are on the crystal's structure and ground state.", "The magnetic order is undecided, since the lowest states are too close to rank with confidence. DFT often gives a metal weak moments that the real one lacks, so this one's may not be real."]}, "run_times": {"this_property": ["r²SCAN single point with electric field gradients (8 atoms, 4,046 k-points, spin-polarised): 6.7 min on 4 vCPUs (Intel Xeon).", "r²SCAN single point with electric field gradients on a coarser k-mesh as a check (8 atoms, 1,960 k-points, spin-polarised): 3.1 min on 4 vCPUs (Intel Xeon).", "r²SCAN single point (8 atoms, 968 k-points, spin-polarised): 1.9 min on 4 vCPUs (AMD EPYC).", "Together these used 46 vCPU-minutes."]}}